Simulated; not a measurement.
{"formula": "Mn2FeZn", "space_group": "P4mm", "property": "altermagnetism and spin splitting", "method": {"name": "r²SCAN", "program": "dft", "known_error": "Its classing of a given order agreed with a second analysis for all 137 antiferromagnets in our tests, so it is as sure as the calculated order and structure."}, "notes": ["The remaining notes are on the crystal's structure and ground state.", "r²SCAN puts the magnetic metals Cr, Fe and Co too low in energy beside many of their compounds, so one that has been made can seem unstable, most of all where that element is among its competing phases.", "r²SCAN can give a metal moments that are too large, or that the real one lacks, and can choose the wrong order.", "r²SCAN's large moments on Mn made several metals' volumes over 5% too large in our tests."], "structure": {"cell": {"a": 2.673, "c": 7.603}, "sites": [["Mn", "1a", 0, 0, 0], ["Mn", "1b", 0.5, 0.5, 0.2606], ["Fe", "1a", 0, 0, 0.5055], ["Zn", "1b", 0.5, 0.5, 0.7472]], "relaxed_in": "r²SCAN", "starting_structure": "a calculated one from the Alexandria database"}, "values": {"is_altermagnet": false, "largest_spin_moment_within_a_sphere_μB": 3.72}, "ground_state": {"method": "r²SCAN", "program": "dft", "energy_above_hull_meV_per_atom": 79, "magnetic_order": "antiferromagnetic"}, "notes_on_the_results": {"notes": ["In the calculated order, spins are parallel out to 2.67 Å, and opposed in all of the Mn1–Mn2 pairs at 2.74 Å and in none of the Fe–Mn1 pairs at 3.76 Å. An element's sites are numbered as they come in the structure. The real crystal's pattern can be another.", "It isn't an altermagnet, since a translation takes one spin's atoms to the other's, which makes the two spins' bands the same at every k-point. None of the orders that were searched is one."]}}